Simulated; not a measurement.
{"formula": "C12H18Cl4N4Zn", "space_group": "P-1", "property": "refractive index and optical absorption", "method": {"name": "r²SCAN+rVV10 by independent particles, moved to HSE06's gap, without excitons, local fields, phonons or spin–orbit coupling", "program": "dft", "known_error": "In our tests on three crystals of molecules or rare-gas atoms the refractive index was 6 to 9% too high, partly because their relaxed cells are denser than the measured ones."}, "notes": ["Local fields, which are strong in a molecule or a molecular ion, would lower the index most along its bonds, and can halve the birefringence.", "The onsets rest on HSE06's gap, which is too narrow in such crystals, and leave out excitons, which lower a real edge and so take back much of that error, or reverse it. In our two tests, that gap lay 0.3 and 0.4 eV above the measured edge of absorption.", "Coordinates of k are in the reciprocal axes of the conventional cell.", "The remaining notes are on the crystal's structure and ground state.", "In a crystal of molecules, the gap in r²SCAN+rVV10 was typically 35 to 45% narrower than by G₀W₀ in our tests."], "values": {"refractive_index_at_long_wavelengths": 1.72, "electronic_permittivity": 2.97, "refractive_index_at_589_nm": 1.77, "refractive_index_at_589_nm_by_polarisation": {"at 27° from a": 1.69, "at 12° from b": 1.73, "at 33° from c": 1.87}, "birefringence_at_long_wavelengths": 0.166, "birefringence_at_589_nm": 0.186, "abbe_number": 23, "onset_of_direct_absorption_at_1_per_μm_eV": 4.13, "onset_above_band_gap_eV": 0.14, "onset_of_direct_absorption_at_10_per_μm_eV": 4.29, "direct_absorption_at_589_nm_per_μm": 0, "efficiency_of_an_ideal_solar_cell_0.5_μm_thick_by_direct_absorption_percent": 0.0}, "structure": {"cell": {"a": 7.335, "b": 7.912, "c": 15.226, "alpha": 79.97, "beta": 80.13, "gamma": 89.25}, "sites": [["N", "2i", 0.1155, 0.3006, 0.003], ["N", "2i", 0.166, 0.7429, 0.9002], ["N", "2i", 0.3199, 0.6587, 0.354], ["N", "2i", 0.3186, 0.4142, 0.4628], ["H", "2i", 0.0544, 0.9136, 0.1729], ["H", "2i", 0.0549, 0.6304, 0.648], ["H", "2i", 0.1112, 0.6966, 0.8522], ["H", "2i", 0.1337, 0.7933, 0.492], ["H", "2i", 0.1613, 0.3526, 0.0527], ["H", "2i", 0.1402, 0.3234, 0.6825], ["H", "2i", 0.2755, 0.1927, 0.8028], ["H", "2i", 0.2654, 0.8876, 0.0314], ["H", "2i", 0.2918, 0.8031, 0.8824], ["H", "2i", 0.2696, 0.7774, 0.3356], ["H", "2i", 0.277, 0.0702, 0.5134], ["H", "2i", 0.2953, 0.0723, 0.6277], ["H", "2i", 0.3719, 0.5899, 0.3056], ["H", "2i", 0.394, 0.3575, 0.4123], ["H", "2i", 0.4252, 0.4989, 0.8964], ["H", "2i", 0.4737, 0.3334, 0.9836], ["H", "2i", 0.4878, 0.1337, 0.5402], ["H", "2i", 0.5228, 0.3056, 0.8691], ["Zn", "2i", 0.313, 0.2049, 0.242], ["C", "2i", 0.0054, 0.8523, 0.1226], ["C", "2i", 0.0615, 0.7604, 0.9789], ["C", "2i", 0.1248, 0.8381, 0.0444], ["C", "2i", 0.1294, 0.5687, 0.5948], ["C", "2i", 0.178, 0.2085, 0.8626], ["C", "2i", 0.1734, 0.661, 0.5087], ["C", "2i", 0.1782, 0.396, 0.6149], ["C", "2i", 0.2375, 0.2863, 0.9266], ["C", "2i", 0.2703, 0.5801, 0.4399], ["C", "2i", 0.2749, 0.3192, 0.5475], ["C", "2i", 0.3372, 0.1386, 0.5584], ["C", "2i", 0.4257, 0.3599, 0.9186], ["Cl", "2i", 0.1173, 0.0389, 0.3521], ["Cl", "2i", 0.1561, 0.4379, 0.1853], ["Cl", "2i", 0.4311, 0.0585, 0.1315], ["Cl", "2i", 0.4406, 0.6971, 0.7075]], "relaxed_in": "r²SCAN+rVV10", "starting_structure": "a measured one from the Crystallography Open Database"}, "ground_state": {"method": "r²SCAN+rVV10", "program": "dft", "energy_above_hull_meV_per_atom": 135, "magnetic_order": "none"}, "notes_on_the_results": {"notes": ["Every transition is moved up by 0.80 eV, which makes the least direct gap 4.08 eV, as in HSE06. The band gap in HSE06 is 3.99 eV, and without phonons nothing is absorbed between the two.", "The transition across r²SCAN+rVV10's least direct gap, at the zone-boundary point k = (0.5, 0, 0.5), is forbidden or nearly so: its Kane energy 2|p|²/m is under 0.01 eV. The first transition at that point whose mean Kane energy is 1 eV or more lies 0.33 eV higher.", "Some polarisation reaches 1 per μm at 4.12 eV, and at 4.43 eV all of them do, a spread of 0.31 eV. The first polarisation lies at 35° from a and the last at 25° from c, 83° apart.", "Up to 11 eV, the mean ε₂, smoothed by 0.1 eV, has peaks of 3.3 at 4.5 eV, 3.4 at 5.6 eV, 1.3 at 6.9 eV and 2.6 at 7.6 eV.", "The remaining notes are on the crystal's structure and ground state.", "Its volume ends 7% smaller than in the measured structure from which it began. The calculation leaves out thermal and zero-point expansion."]}, "run_times": {"this_property": ["HSE06 single point with band energies (78 atoms, 9 k-points, bands at 7 k-points): 44 s on 32 vCPUs (Intel Xeon).", "r²SCAN+rVV10 single point with independent-particle optics (78 atoms, 24 k-points, 325 bands, k·p interpolation between the k-points): 49 s on 16 vCPUs (AMD EPYC).", "r²SCAN+rVV10 single point with independent-particle optics (78 atoms, 24 k-points, 1 k-point for the optics, 112 empty bands): 74 s on 16 vCPUs (Intel Xeon).", "Together these used 56 vCPU-minutes."]}}